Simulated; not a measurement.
{"formula": "MgAu5Te", "space_group": "P4/mmm", "property": "relaxed structure and formation energy", "method": {"name": "r²SCAN", "program": "dft", "known_error": "On alloys and other crystals with few anions or none in our tests, it missed measured formation enthalpies by 0.05 eV per atom and volumes by 1.5% on average. Its competing phases and elements may have used any of our builds. Put on one zero, their energies agreed within 0.13 meV per atom in nine of ten, but about one magnetic run in fifty ended in another state."}, "notes": ["A learned potential took the relaxation's first steps, and DFT finished it. No distortion of lower symmetry was looked for, except any that an order of spins or orbitals brings, so the crystal may be unstable against one.", "The values with spin–orbit coupling rest on a further run, with no atom moved. All the others leave it out.", "The hull is built from a list of measured and predicted phases of these elements, in the same method. Most of those were relaxed by a learned potential and then loosely by DFT, which in a few left the potential's cell as it was.", "In our tests the cohesive energies of 22 transition metals missed by 0.4 eV per atom on average, and a compound carries its elements' errors in proportion.", "The states at the Fermi level are averaged over about 0.1 eV.", "A label such as Au1 counts that element's sites, in the structure's order.", "The formation energy is relative to hcp Mg, fcc Au and trigonal Te.", "Our list of phases has no other structure of this formula, so none was compared."], "structure": {"cell": {"a": 4.088, "c": 8.377}, "sites": [["Mg", "1a", 0, 0, 0], ["Au", "1c", 0.5, 0.5, 0], ["Au", "4i", 0, 0.5, 0.243], ["Te", "1d", 0.5, 0.5, 0.5]], "relaxed_in": "r²SCAN", "before_relaxation": {"source": "a calculated one from the Alexandria database", "space_group": "P4/mmm", "cell": {"a": 4.152, "c": 8.344}, "sites": [["Mg", "1a", 0, 0, 0], ["Au", "1c", 0.5, 0.5, 0], ["Au", "4i", 0, 0.5, 0.2444], ["Te", "1d", 0.5, 0.5, 0.5]]}}, "values": {"formation_energy_eV_per_atom": -0.173, "energy_above_hull_meV_per_atom": 130, "cohesive_energy_eV_per_atom": 3.19, "band_gap_eV": 0.0, "states_at_fermi_level_per_eV_per_atom": 0.38, "unenhanced_sommerfeld_coefficient_mJ_per_K2_per_mol_of_atoms": 0.9, "density_g_per_cm3": 13.48, "volume_Å3_per_atom": 20.0, "magnetic_order": "none", "formation_energy_with_spin_orbit_eV_per_atom": -0.173, "band_gap_with_spin_orbit_eV": 0.0, "states_at_fermi_level_with_spin_orbit_per_eV_per_atom": 0.4, "dimensions_of_bonding": 3, "is_polar": false, "nearest_neighbours_Å": {"Au–Au": 2.88, "Mg–Au": 2.88, "Au–Te": 2.97}, "neighbours": {"Mg": "12 Au (8 at 2.88 and 4 at 2.89 Å) [cuboctahedron]", "Au1": "8 Au at 2.88 Å and 4 Mg at 2.89 Å [cuboctahedron]", "Au2": "2 Mg at 2.88 Å, 6 Au (2 at 2.88 and 4 at 2.89 Å) and 2 Te at 2.97 Å", "Te": "8 Au at 2.97 Å"}, "lowest_mixture_of_other_formulas": [{"formula": "Au", "share_of_atoms": 0.714}, {"formula": "MgTe", "space_group": "P6_3mc", "share_of_atoms": 0.286, "formation_energy_eV_per_atom": -1.061, "structure_is_from": "the Materials Project"}], "energy_above_that_mixture_meV_per_atom": 130}, "notes_on_the_results": {"notes": ["No lower state came from starting with parallel or opposed spins."]}, "run_times": {"relaxation_and_ground_state": ["The learned potential PET-MAD, first guess at the structure, which DFT may not use (7 atoms): 17 s on 4 vCPUs (AMD EPYC).", "r²SCAN single point, 11 runs: from 8 s (7 atoms, 288 k-points, light settings) to 24 s (14 atoms, 144 k-points, spin-polarised, light settings) on 4 vCPUs (AMD EPYC), summing to 2.4 min.", "r²SCAN single point (14 atoms, 144 k-points, spin-polarised, light settings): 9 s on 16 vCPUs (AMD EPYC).", "r²SCAN relaxation (7 atoms, 294 k-points, 6 steps): 18 s on 4 vCPUs (AMD EPYC).", "r²SCAN relaxation (7 atoms, 576 k-points, 4 steps): 6 s on 16 vCPUs (AMD EPYC).", "r²SCAN single point with band energies (7 atoms, 294 k-points, bands at 160 k-points): 17 s on 4 vCPUs (AMD EPYC).", "r²SCAN single point with density of states (7 atoms, 128 k-points, 1,024-point k-mesh for the density of states): 15 s on 4 vCPUs (AMD EPYC).", "r²SCAN+SOC single point with density of states (7 atoms, 128 k-points, 1,024-point k-mesh for the density of states): 13 s on 16 vCPUs (AMD EPYC).", "Together these used 22 vCPU-minutes."]}}